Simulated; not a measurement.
{"formula": "Mn2IrPt9", "space_group": "P4/mmm", "property": "electric field gradients and quadrupole couplings", "method": {"name": "r²SCAN", "program": "dft", "known_error": "These runs use the DFT code's usual PAW data, as the ground state did."}, "notes": ["The gradients are for atoms at rest. Vzz is the tensor's principal value of largest size. A coupling is the size of eQVzz/h, for the isotope's tabulated quadrupole moment Q (Stone, IAEA, INDC(NDS)-0833, 2021). A site's number counts its element's sites in the structure's order.", "Spin–orbit coupling is left out, which can move the gradients at and beside Ir and Pt. In our tests it moved some heavy elements' by next to nothing, and Bi's in Bi₂Se₃ by over half.", "The gradients are those of the magnetic state, whose order, uneven filling of the orbitals or slight distortion can give a site a gradient or an asymmetry that the structure's symmetry forbids. Where it makes a site's atoms differ, the largest is given. An NQR line leaves out the hyperfine field of that order, which would split it.", "The remaining notes are on the crystal's structure and ground state.", "The magnetic orders were compared without spin–orbit coupling, which is strong on Ir, and can change which is lowest.", "r²SCAN can give a metal moments that are too large, or that the real one lacks, and can choose the wrong order."], "caution": "Some of these results are doubtful; see the notes after them.", "structure": {"cell": {"a": 3.91, "c": 11.782}, "sites": [["Mn", "2g", 0, 0, 0.3338], ["Ir", "1a", 0, 0, 0], ["Pt", "1c", 0.5, 0.5, 0], ["Pt", "2e", 0, 0.5, 0.5], ["Pt", "2h", 0.5, 0.5, 0.3346], ["Pt", "4i", 0, 0.5, 0.1677]], "relaxed_in": "r²SCAN", "starting_structure": "a calculated one from the Alexandria database"}, "values": {"sites": {"Mn": {"Vzz_1e21_V_per_m2": 0.06, "asymmetry": 0.0, "isotope": "55Mn", "quadrupole_coupling_size_MHz": 0.483, "highest_NQR_line_MHz": 0.145}, "Ir": {"Vzz_1e21_V_per_m2": -1.27, "asymmetry": 0.0, "Vzz_axis": "along c", "isotope": "191Ir", "quadrupole_coupling_size_MHz": 25.1, "highest_NQR_line_MHz": 12.6}, "Pt1": {"Vzz_1e21_V_per_m2": null}, "Pt2": {"Vzz_1e21_V_per_m2": -3.97, "asymmetry": 0.14}, "Pt3": {"Vzz_1e21_V_per_m2": -4.26, "asymmetry": 0.0}, "Pt4": {"Vzz_1e21_V_per_m2": -1.46, "asymmetry": 0.84}}}, "ground_state": {"method": "r²SCAN", "program": "dft", "energy_above_hull_meV_per_atom": 47, "magnetic_order": "antiferromagnetic"}, "notes_on_the_results": {"notes": ["In 10²¹ V/m², Vzz comes out as −0.2 (asymmetry 0.00) at Pt1. That isn't given as a value, since it changes much with the k-points.", "At Ir, a coarser mesh of k-points changes the gradient by 23%.", "By Löwdin's projections in the DFT code, Ir's d orbitals hold 7.92 electrons, and dxy + dx²−y² − (dxz + dyz)/2 − dz² is −0.02, with z along the axis of Vzz. These counts move charge from anions to cations, so they compare only between sites with like neighbours, and to about 0.03 electron. A positive imbalance makes Vzz more positive, but uneven p orbitals, which aren't counted, often outweigh it.", "The gradient at Pt2, Pt3 and Pt4 is what is left of large parts that cancel.", "The gradient at Ir is less sure than the known error says.", "At Mn, Pt2, Pt3 and Pt4, a coarser mesh of k-points may change the gradient by up to a quarter, or by 0.04 × 10²¹ V/m² where it is small.", "We haven't compared a gradient at Pt2, Pt3 and Pt4 with measurement, so the known error doesn't cover it.", "Where the asymmetry is near 1, Vzz's sign and axis say little."]}, "run_times": {"this_property": ["r²SCAN single point with electric field gradients (24 atoms, 512 k-points, spin-polarised): 4.8 min on 16 vCPUs (Intel Xeon).", "r²SCAN single point with electric field gradients on a coarser k-mesh as a check, 3 runs (24 atoms, 324 k-points, spin-polarised): 2.0 to 3.5 min each on 16 vCPUs (Intel Xeon), summing to 7.6 min.", "r²SCAN search for the lowest filling of the orbitals with electric field gradients on a coarser k-mesh as a check (24 atoms, 324 k-points, spin-polarised): 6.1 min on 16 vCPUs (Intel Xeon).", "r²SCAN single point (24 atoms, 392 k-points, spin-polarised): 1.9 min on 16 vCPUs (Intel Xeon).", "Together these used 5.4 vCPU-hours."]}}